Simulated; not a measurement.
{"material": "anatase TiO₂ with 1 Bi for Ti and 1 F for O in 16 formula units, in the lowest arrangement found, stress-free", "wanted": "its permittivity, soft modes and gap, as a capacitor's dielectric", "series": ["anatase TiO₂ with 1 M for Ti and 1 F for O in 16 formula units, in the lowest arrangement found, stress-free: M changes", "anatase TiO₂ with n times 1 Bi for Ti and 1 F for O, in the lowest arrangement found, stress-free: the share changes", "anatase TiO₂ with 1 Bi for Ti in 16 formula units, made neutral, in the lowest arrangement found, stress-free: what makes it neutral changes"], "method": "Plane-wave PAW DFT in VASP 6.6.1 (a patched build, r10 and r13), at 0 K and without spin, in a neutral periodic cell, Ti₁₅BiO₃₁F. It has a cutoff of 600 eV, mostly the GW potentials, a correction for Pulay stress, and 4 k-points, moved a quarter of a step off Γ. The learned potential PET-MAD relaxed all 9 distinct arrangements of the added and missing atoms. It then searched for distortions from 196 shaken starts, and PBEsol relaxed its lowest 2 minima and went on from the lowest. The arrangements had two searches, of which the second and longer favoured symmetric ones, and replaced the first only if PBEsol put it 3 meV per formula unit lower. Each functional relaxed the atoms and the lattice itself, and went on downhill wherever a vibration at Γ was unstable, alone or with a strain, whose stiffness was taken from the learned potential. So only distortions with this cell's period were tried. Since the functionals then had different forms of the anatase cell, PBEsol relaxed another functional's form too. That gave no minimum of this phase over 0.5 meV per formula unit below the one that each functional already had, which may be such a form itself. Force constants are by central differences: along all 141 directions in PBEsol, and along the soft and polar ones (28 in r²SCAN+rVV10 and 42 in the LDA) in the others, with PBEsol's between the rest. Optical permittivities and Born charges are by perturbation theory, which VASP doesn't have for meta-GGAs. So each permittivity that is labelled r²SCAN+rVV10 has that functional's structure and forces, but PBEsol's optical part and Born charges on that structure. For fields of 1 MV/cm, the atoms are relaxed at fixed strain under the field's forces on their zero-field Born charges, with the symmetry that the field leaves. Gaps are on a finer mesh through Γ. A hybrid's is for the r²SCAN+rVV10 structure, as PBEsol's gap there plus the hybrid's change from it on a coarse mesh. The dielectric-dependent hybrid is PBE0 with its share of exact exchange set to 1 over PBEsol's mean optical permittivity there.", "definitions": "Permittivities are relative and at fixed strain, for one domain with classical ions at 0 K, and have no part from moving walls, hopping defects or carriers. a, b and c are the conventional axes of the ideal anatase structure, as this cell deforms them. Where it shears them, values along a, b and c are along the three perpendicular directions that lie nearest to them. A mean is a third of the trace. A numerical range is for every force constant being 0.1 eV/Å² stiffer or softer, and a permittivity is given as over a value where a direction that carries a dipole is too flat to resolve. The permittivity between two fields is the change in electric displacement over the change in field, each applied to the relaxed cell. An axis's soft mode is the lowest transverse vibration that gives at least a tenth of the ions' permittivity along it, or else the one that gives most. Where several give about a tenth, a slight change in the forces can change which that is. A negative frequency is an imaginary one. A polar distortion is one that allows a polarisation which the ions on their ideal sites wouldn't, and may be only a dopant's off-centring. Shifts are from the nearest ideal sites, less the anions' mean shift. Their polarisation has no part from the electrons, and includes that of the atoms that move around a dopant or vacancy, which isn't ferroelectricity. Space groups hold within 0.012 Å, and coordinations are Hoppe's effective ones. A cell's framework is the bonds of the cations on Ti's sites, up to 1.3 times each one's mean length. The cell counts as its phase while it keeps most of the ideal framework's bonds, gains few others, and keeps roughly its shape, so it may be tilted, distorted, or rebuilt around a dopant.", "known_errors": ["Against measurements, where the first method is judged by marks that were set beforehand. In these checks alone, a cell with any polar distortion counts as having a 1/ε of 0, since none of the measured crystals is ferroelectric.", "1/ε of rutile, anatase, SnO₂ and GeO₂ at room temperature, in r²SCAN+rVV10, PBEsol and the LDA: 7 values are off by a mean 27%, 31% and 21%, or with signs −23%, −31% and −19% (mark 20%). That misses.", "1/ε of rutile, titanates and BaZrO₃ under 50 K, in r²SCAN+rVV10, PBEsol and the LDA: 6 values are off by a mean 32%, 49% and 31%, or with signs −27%, −49% and −2.7% (mark 20%). That misses.", "1/ε between undoped oxides or their axes, in r²SCAN+rVV10, PBEsol and the LDA: 20 changes are off by 23%, 24% and 26% of their mean size (mark 50%); the sign is right in 20, 20 and 20 of 20 (mark 80%). That passes. Scored again afterwards, with each polar cell's own permittivity: 20 changes are off by 24%, 26% and 26% of their mean size; the sign is right in 20, 19 and 20 of 20.", "1/ε with doping or alloying, in rutile, perovskites and MgO, where Al in rutile has only a sign, in r²SCAN+rVV10, PBEsol and the LDA: 7 changes are off by 132%, 122% and 136% of their mean size (mark 50%); the sign is right in 8, 5 and 7 of 10 (mark 80%). That misses. Scored again afterwards, with each polar cell's own permittivity: 7 changes are off by 62%, 72% and 63% of their mean size; the sign is right in 8, 6 and 7 of 10.", "SrTiO₃'s permittivity between ±1 MV/cm at room temperature, from a fit that is probably extrapolated, and which of two directions in rutile a field lowers more, in r²SCAN+rVV10, PBEsol and the LDA: 1 value is off by 39%, 54% and 17%, or with signs 39%, 54% and 17% (mark 30%); the sign is right in 1, 1 and 1 of 1 (mark 100%). That misses.", "Undoped oxides' soft modes at room temperature, in r²SCAN+rVV10, PBEsol and the LDA: 11 values are off by a mean 17%, 27% and 15%, or with signs −14%, −27% and −9% (mark 15%). That misses.", "Undoped oxides' lattice constants at room temperature, in r²SCAN+rVV10, PBEsol and the LDA: 12 values are off by a mean 0.2%, 0.3% and 1.2%, or with signs −0.2%, −0.3% and −1.2% (mark 0.5%). That passes.", "Undoped oxides' optical permittivity, which for the first method is PBEsol's on its structure, in r²SCAN+rVV10, PBEsol and the LDA: 7 values are off by a mean 15%, 16% and 15%, or with signs 15%, 16% and 15% (mark 10%). That misses.", "Undoped oxides' gaps, mostly optical ones, in HSE06, the dielectric-dependent hybrid, r²SCAN+rVV10, PBEsol and the LDA: 18 values are off by a mean 8%, 6%, 29%, 42% and 40%, or with signs −2.6%, 3.0%, −29%, −42% and −40% (mark 10%); 11 changes are off by 38%, 20%, 38%, 48% and 43% of their mean size (mark 50%); the sign is right in 10, 11, 10, 9 and 10 of 11 (mark 80%). That passes.", "A ferroelectric cell's permittivity is that of one frozen domain. So a dopant or strain that makes it more polar can lower it here, and yet raise it at room temperature, by bringing the Curie point nearer. No such permittivity has a check against measurements.", "A finer k-mesh moved a soft mode's force constant by up to 0.1 eV/Å² in rutile, anatase and SrTiO₃, which is about 3% of a permittivity of 100, and 30% of one of 1,000. Equivalent axes can differ by as much. Four cases were repeated whole on finer meshes, which moved their gaps by under 1%.", "In the first 63 repeats in Quantum ESPRESSO, with other potentials, PBEsol's 1/ε differed by a median 3%. Soft crystals differed more: KTaO₃'s permittivity was about 330 here and 2,500 there, and BaO's 109 and 75.", "A doped cell is one arrangement, and not an average over them. So the arrangement, and the cell's shape, can decide the sign of a change, and of a trend with the share.", "The learned potential slightly favours polar forms. Of the first 135 cells that were searched again from another seed, two ended lower, by 1 and 4 meV per formula unit. "], "doubts": ["Some of these results are doubtful; see the notes after them."], "static_permittivity_along_a_b_c": {"r²SCAN+rVV10": [49.2, 64.0, 29.2], "PBEsol": [54.5, 60.9, 28.2], "LDA": [43.6, 90.5, 27.7]}, "mean_static_permittivity": {"r²SCAN+rVV10": 47.4, "PBEsol": 47.9, "LDA": 53.9}, "principal_static_permittivities": {"r²SCAN+rVV10": [28.5, 49.1, 64.6], "PBEsol": [28.0, 54.5, 61.1], "LDA": [27.0, 43.5, 91.3]}, "optical_permittivity_along_a_b_c": {"PBEsol on the r²SCAN+rVV10 structure": [6.45, 6.76, 6.21], "PBEsol": [6.38, 6.68, 6.12], "LDA": [6.48, 6.86, 6.26]}, "along each form's most polarisable axis (b in r²SCAN+rVV10 and PBEsol, by PBEsol's values; b in the LDA, by r²SCAN+rVV10's values)": {"static_permittivity's_numerical_range": {"r²SCAN+rVV10": [62.1, 66.4], "PBEsol": [59.3, 62.8], "LDA": [83.0, 104]}, "permittivity_between_fields_of_±1_MV_per_cm": {"r²SCAN+rVV10": 92.8, "PBEsol": 59.8, "LDA": 77.1}, "polarisation_gained_in_each_field_uC_per_cm2": {"r²SCAN+rVV10": [10.82, 5.44], "PBEsol": [5.27, 5.14], "LDA": [8.01, 5.47]}, "energy_stored_in_each_field_J_per_cm3": {"r²SCAN+rVV10": [3.24, 2.69], "PBEsol": [2.62, 2.53], "LDA": [2.67, 2.56]}}, "soft_mode_along_a_b_c_per_cm": {"r²SCAN+rVV10": [250, 236, 320], "PBEsol": [234, 228, 249], "LDA": [256, 41, 324]}, "its_share_of_the_ions'_permittivity": {"r²SCAN+rVV10": [0.5, 0.36, 0.15], "PBEsol": [0.33, 0.28, 0.11], "LDA": [0.34, 0.17, 0.17]}, "the_cell's_lowest_and_highest_optical_vibration_per_cm": {"PBEsol": [55, 862]}, "gap_eV": {"r²SCAN+rVV10": 1.71, "PBEsol": 1.42, "LDA": 1.39, "HSE06": 2.61, "dielectric-dependent hybrid": 2.61}, "dielectric-dependent_hybrid's_share_of_exact_exchange": 0.154, "space_group": {"r²SCAN+rVV10": "P1, with a polar distortion", "PBEsol": "Pm, with a polar distortion", "LDA": "P1, with a polar distortion"}, "a_b_c_A": {"r²SCAN+rVV10": [3.781, 3.802, 9.85], "PBEsol": [3.786, 3.785, 9.927], "LDA": [3.748, 3.762, 9.794]}, "angles_deg": {"r²SCAN+rVV10": [89.8, 89.9, 90.0], "PBEsol": [89.8, 90.0, 90.0], "LDA": [89.9, 90.0, 90.0]}, "volume_per_formula_unit_A3": {"r²SCAN+rVV10": 35.41, "PBEsol": 35.56, "LDA": 34.52}, "mean_polar_shift_of_Ti_along_a_b_c_A": {"r²SCAN+rVV10": [-0.004, -0.009, 0.026], "PBEsol": [0.0, -0.011, 0.006], "LDA": [-0.007, -0.004, 0.029]}, "polarisation_of_the_ions'_shifts_by_formal_charges_uC_per_cm2": {"r²SCAN+rVV10": 2.9, "PBEsol": 2.0, "LDA": 3.3}, "saddles_that_it_left": {"r²SCAN+rVV10": ["Pm, with a vibration of 33i per cm, for a gain of 0.14 meV per formula unit"], "LDA": ["Pm, with a vibration of 70i per cm, for a gain of 0.77 meV per formula unit"]}, "what_explains_them_in_r²SCAN+rVV10": {"by_element": {"Ti": {"mean_bond_A": 1.942, "shortest_bond_A": 1.819, "coordination": 5.8, "largest_shift_A": 0.24, "mean_PBEsol_born_charge_along_a_b_c_e": [6.3, 6.44, 5.63]}, "Bi": {"mean_bond_A": 2.261, "shortest_bond_A": 2.17, "coordination": 5.8, "largest_shift_A": 0.04, "mean_PBEsol_born_charge_along_a_b_c_e": [4.22, 5.41, 5.05]}, "O": {"largest_shift_A": 0.52, "mean_PBEsol_born_charge_along_a_b_c_e": [-3.06, -3.26, -2.86]}, "F": {"largest_shift_A": 0.75, "mean_PBEsol_born_charge_along_a_b_c_e": [-3.79, -0.9, -0.95]}}, "framework's_bonds": {"ideal": 96, "lost": 1, "new": 0}, "valence_edge": {"over_the_mean_potential_at_the_oxygen_cores_eV": 123.17, "elements'_shares": {"O": 0.65, "Bi": 0.24, "Ti": 0.1}}, "conduction_edge": {"over_the_mean_potential_at_the_oxygen_cores_eV": 124.89, "elements'_shares": {"Ti": 0.98}}}, "changes": {"from": "anatase TiO₂, stress-free", "1000 over the mean static permittivity": {"r²SCAN+rVV10": 0.1, "PBEsol": 1.6, "LDA": -3.9, "methods_agree_on_the_sign": "no"}, "the permittivity between fields of ±1 MV/cm along the most polarisable axis": {"r²SCAN+rVV10": 35.5, "PBEsol": -2.8, "LDA": 24.0, "methods_agree_on_the_sign": "no"}, "the gap, in eV": {"r²SCAN+rVV10": -0.84, "PBEsol": -0.72, "LDA": -0.72, "HSE06": -1.08, "dielectric-dependent hybrid": -0.89, "methods_agree_on_the_sign": "yes"}}, "r²SCAN+rVV10_structure": {"cell_A": [[7.562, -0.002, 0.007], [-0.002, 7.605, 0.012], [0.008, 0.014, 9.85]], "fractional_positions": {"Ti": "0.0011 0.0085 0.0012; 0.2505 0.2503 0.5042; 0.0024 0.2505 0.2528; 0.2510 0.0039 0.7564; 0.0007 0.4968 0.0005; 0.2442 0.7505 0.5175; 0.9886 0.7503 0.2271; 0.2506 0.4950 0.7560; 0.4989 0.0077 0.0001; 0.7508 0.2499 0.5060; 0.5011 0.2507 0.2513; 0.7520 0.9924 0.7639; 0.4987 0.4979 0.9997; 0.5052 0.7506 0.2271; 0.7510 0.4832 0.7633", "Bi": "0.7449 0.7501 0.4986", "O": "0.0007 0.0031 0.2035; 0.2533 0.2499 0.7108; 0.0048 0.2500 0.4547; 0.2499 0.0014 0.9601; 0.2492 0.0028 0.5539; 0.0060 0.2513 0.0470; 0.2530 0.2504 0.2985; 0.0029 0.0069 0.8014; 0.0005 0.4981 0.2036; 0.2453 0.7500 0.7118; 0.0359 0.7505 0.4234; 0.2498 0.5013 0.9596; 0.2488 0.4980 0.5538; 0.9905 0.7508 0.0334; 0.0025 0.4924 0.8010; 0.4994 0.0033 0.2026; 0.7369 0.2488 0.7284; 0.5012 0.2506 0.4578; 0.7500 0.0109 0.9640; 0.7684 0.0209 0.5670; 0.4945 0.2514 0.0462; 0.7512 0.2498 0.3004; 0.4971 0.9988 0.8001; 0.4994 0.4982 0.2026; 0.7501 0.7505 0.7311; 0.4506 0.7504 0.4207; 0.7497 0.4890 0.9638; 0.7691 0.4789 0.5651; 0.5062 0.7510 0.0333; 0.7472 0.7503 0.2598; 0.4971 0.5015 0.7996", "F": "0.2470 0.7505 0.2152"}}, "notes_on_the_results": {"doubts": ["The anatase cell ends in another form in PBEsol than in the LDA, so their values are for different structures, in which some distances differ by about 0.5 Å or more, even at one volume.", "The functionals end in different space groups, which adds to their differences.", "In r²SCAN+rVV10 a field of 1 MV/cm seems to switch the cell to another polarisation or form, which may even lie slightly lower, so the permittivity between the fields includes that jump, and may not be reversible.", "In r²SCAN+rVV10, PBEsol and the LDA the cell is polar, so its permittivity may be a frozen ferroelectric's, and far from that at room temperature."]}, "run_times": ["a search with the learned potential PET-MAD (48 atoms): 247 s on 16 vCPUs (Intel Xeon).", "a search with the learned potential PET-MAD (48 atoms): 387 s on 32 vCPUs (Intel Xeon).", "PBEsol relaxation in VASP, 5 runs (48 atoms): 348 to 1,207 s each on 32 vCPUs (AMD EPYC, Intel Xeon).", "PBEsol forces on displaced atoms in VASP, 7 runs (48 atoms): 1,448 to 2,906 s each on 32 vCPUs (AMD EPYC, Intel Xeon).", "r²SCAN+rVV10 relaxation in VASP, 8 runs (48 atoms): 1,182 to 2,163 s each on 32 vCPUs (AMD EPYC, Intel Xeon).", "PBEsol permittivity and Born charges by perturbation theory in VASP, 2 runs (48 atoms): 2,086 to 2,244 s each on 32 vCPUs (AMD EPYC).", "r²SCAN+rVV10 forces on displaced atoms in VASP, 15 runs (48 atoms): 1,016 to 2,526 s each on 32 vCPUs (AMD EPYC, Intel Xeon).", "LDA relaxation in VASP, 2 runs (48 atoms): 1,048 to 1,164 s each on 32 vCPUs (AMD EPYC, Intel Xeon).", "LDA forces on displaced atoms in VASP, 10 runs (48 atoms): 357 to 2,570 s each on 32 vCPUs (AMD EPYC, Intel Xeon).", "r²SCAN+rVV10 relaxation under constant forces in VASP, 7 runs (48 atoms): 1,322 to 2,907 s each on 32 vCPUs (AMD EPYC, Intel Xeon).", "r²SCAN+rVV10 levels on a fine mesh in VASP (48 atoms): 1,453 s on 32 vCPUs (AMD EPYC).", "PBEsol relaxation under constant forces in VASP, 2 runs (48 atoms): 256 to 481 s each on 32 vCPUs (AMD EPYC).", "PBEsol levels on a fine mesh in VASP, 2 runs (48 atoms): 709 to 1,210 s each on 32 vCPUs (AMD EPYC, Intel Xeon).", "LDA permittivity and Born charges by perturbation theory in VASP (48 atoms): 2,650 s on 32 vCPUs (Intel Xeon).", "LDA relaxation under constant forces in VASP, 2 runs (48 atoms): 406 to 981 s each on 32 vCPUs (AMD EPYC, Intel Xeon).", "LDA levels on a fine mesh in VASP (48 atoms): 939 s on 32 vCPUs (Intel Xeon).", "HSE06 single point in VASP (48 atoms): 1,494 s on 32 vCPUs (Intel Xeon).", "dielectric-dependent hybrid single point in VASP (48 atoms): 1,537 s on 32 vCPUs (AMD EPYC)."]}